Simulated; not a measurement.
{"formula": "Rb4Na2BiSb", "space_group": "P-6m2", "property": "effective masses", "method": {"name": "r²SCAN+rVV10 without spin–orbit coupling or phonons, as the bare bands' conductivity masses, averaged over each edge's carriers at 300 K", "program": "The DFT code and BoltzTraP2 26.3.1", "known_error": "In our tests on two lead chalcogenides, of whose gaps spin–orbit coupling takes much, masses without it were about four times the measured ones or more."}, "notes": ["A carrier's mass is the harmonic mean over directions.", "The distance to the next band is the least at one k-point, among the states within 0.1 eV of the edge.", "Spin–orbit coupling splits a degenerate valence top, and can make the holes' density-of-states mass lighter.", "The remaining notes are on the crystal's structure and ground state.", "The ground state's two gaps alone don't show whether spin–orbit coupling has inverted the bands.", "Without spin–orbit coupling, the gap in r²SCAN+rVV10 of a compound of Pb, Bi or Po can be far wider than the real one, as it is in PbTe and Bi₂Te₃.", "With spin–orbit coupling a gap in r²SCAN+rVV10 is usually too narrow, unless the bands are inverted, so it needn't be nearer the real one than the gap without."], "caution": "Some of these results are doubtful; see the notes after them.", "structure": {"cell": {"a": 5.735, "c": 11.642}, "sites": [["Rb", "2g", 0, 0, 0.3378], ["Rb", "2h", "1/3", "2/3", 0.1667], ["Na", "1e", "2/3", "1/3", 0], ["Na", "1f", "2/3", "1/3", 0.5], ["Bi", "1a", 0, 0, 0], ["Sb", "1d", "1/3", "2/3", 0.5]], "relaxed_in": "r²SCAN+rVV10", "starting_structure": "a calculated one from the Open Quantum Materials Database"}, "values": {"electron_mass_mₑ": 0.14, "electron_masses_by_direction_mₑ": {"in the ab plane": 0.13, "along c": 0.17}, "electron_density_of_states_mass_mₑ": 0.13, "effective_density_of_conduction_states_at_300_K_per_cm3": 1.2e+18, "conduction_bottom_at": "Γ", "distance_to_the_next_conduction_band_eV": 1.71, "hole_mass_mₑ": 2.4, "hole_masses_by_direction_mₑ": {"in the ab plane": 1.9, "along c": 5.7}, "hole_density_of_states_mass_mₑ": 3.7, "effective_density_of_valence_states_at_300_K_per_cm3": 1.8e+20, "valence_top_at": "Γ", "distance_to_the_next_valence_band_eV": 0.0}, "ground_state": {"method": "r²SCAN+rVV10", "program": "dft", "energy_above_hull_meV_per_atom": 1, "magnetic_order": "none"}, "notes_on_the_results": {"notes": ["Spin–orbit coupling, which is left out, takes much of HSE06's gap, so the real masses may be far from these, and even several times lighter.", "Two bands meet at the valence top, to within 5 meV.", "Spin–orbit coupling may invert these bands, which would make these masses false."]}, "run_times": {"this_property": ["r²SCAN+rVV10 single point with band energies, 3 runs (8 atoms, 108 k-points): from 10 s (bands at 23 k-points) to 14 s (bands at 40 k-points) on 4 vCPUs (AMD EPYC), summing to 35 s.", "r²SCAN+rVV10 single point with band energies, 3 runs (8 atoms, 108 k-points): from 9 s (bands at 101 k-points) to 50 s (bands at 320 k-points) on 16 vCPUs, summing to 73 s.", "BoltzTraP2, band interpolation and Boltzmann transport (8 atoms, 6 bands, 168 irreducible k-points): 13 s on 4 vCPUs (AMD EPYC).", "Together these used 23 vCPU-minutes."]}}